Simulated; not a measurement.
{"formula": "K3SrNp2O9", "space_group": "P-3m1", "property": "band gap", "method": {"name": "HSE06, without phonons or spin–orbit coupling", "program": "dft", "known_error": "We have no test on such magnets, and in our tests on four magnetic dioxides of actinides HSE06 missed the measured gap by 0.3 eV on average."}, "notes": ["HSE06 with spin–orbit coupling isn't set up here for magnets.", "Spin–orbit coupling, which is left out, splits a partly filled f shell, and may change this gap markedly.", "The remaining notes are on the crystal's structure and ground state.", "A partly filled 5f shell has several states in r²SCAN, and a calculation can end in one that is up to 0.1 eV per atom above the lowest, with another gap and another ranking of the magnetic orders.", "The ground state's moments on neptunium are the spins alone, without the orbital moments that spin–orbit coupling brings. The real moments on neptunium, and their order, may be quite different, or they may vanish.", "r²SCAN can give a metal moments that are too large, or that the real one lacks, and can choose the wrong order."], "caution": "Some of these results are doubtful; see the notes after them.", "values": {"band_gap_eV": 2.42, "gap_type": "indirect", "valence_top_at": "K", "conduction_bottom_at": "A", "least_direct_gap_eV": 2.47, "least_direct_gap_at": "A", "band_gap_with_spin_orbit_eV": null, "sizes_of_the_largest_moments_within_atomic_spheres_μB": {"Np": 0.98}}, "structure": {"cell": {"a": 6.129, "c": 7.571}, "sites": [["K", "1a", 0, 0, 0], ["K", "2d", "1/3", "2/3", 0.3385], ["Sr", "1b", 0, 0, 0.5], ["Np", "2d", "1/3", "2/3", 0.8419], ["O", "3e", 0.5, 0, 0], ["O", "6i", 0.1824, 0.8176, 0.6937]], "relaxed_in": "r²SCAN", "starting_structure": "a calculated one from the Alexandria database"}, "ground_state": {"method": "r²SCAN", "program": "dft", "energy_above_hull_meV_per_atom": 61, "band_gap_eV": 0.0, "band_gap_with_spin_orbit_eV": 0.0, "magnetic_order": "antiferromagnetic"}, "notes_on_the_results": {"notes": ["HSE06's run for the gap ends with other moments than the ground state's: the net moment per formula unit goes from 0.00 to 1.00 μB.", "The structure was relaxed as a metal's, since r²SCAN leaves it no gap.", "The remaining notes are on the crystal's structure and ground state.", "The ground state's Fermi level lies less than 0.1 eV above a gap of about 0.8 eV, with 1 electron between them for every 15 atoms, and less than 0.1 eV below a gap of about 1.4 eV, with 1 hole between them for every 15 atoms. r²SCAN puts the filled 5f levels of neptunium too high and the empty ones too low, which can close a gap. Such salts are usually insulators, so the real crystal may well have a gap."]}, "run_times": {"this_property": ["HSE06 single point with band energies, 5 runs (15 atoms, 72 k-points, spin-polarised): from 2.9 min (bands at 1 k-point) to 20 min (bands at 15 k-points) on 16 vCPUs (Intel Xeon), summing to 59 min.", "PBEsol+U single point, 2 runs (15 atoms, 18 k-points, spin-polarised): 8 to 11 s each on 4 vCPUs (AMD EPYC).", "PBEsol+U search for the lowest filling of the orbitals (15 atoms, 18 k-points, spin-polarised, light settings): 6 s on 4 vCPUs (AMD EPYC).", "Together these used 16 vCPU-hours."]}}